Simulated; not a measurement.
{"formula": "Y3CuAl3Ge2", "space_group": "P-62m", "property": "electric field gradients and quadrupole couplings", "method": {"name": "r²SCAN", "program": "dft", "known_error": "In our tests on 74 crystals, 83 quadrupole couplings of various elements lay typically 10% from the measured ones, and within 25% four times in five, though small ones can be far off."}, "notes": ["The gradients are for atoms at rest. Vzz is the tensor's principal value of largest size. A coupling is the size of eQVzz/h, for the isotope's tabulated quadrupole moment Q (Stone, IAEA, INDC(NDS)-0833, 2021)."], "caution": "Some of these results are doubtful; see the notes after them.", "values": {"sites": {"Y": {"Vzz_1e21_V_per_m2": 2.04, "asymmetry": 0.16}, "Cu": {"Vzz_1e21_V_per_m2": -1.51, "asymmetry": 0.0, "Vzz_axis": "along c", "isotope": "63Cu", "quadrupole_coupling_size_MHz": 8.01, "highest_NQR_line_MHz": 4.01}, "Al": {"Vzz_1e21_V_per_m2": 0.99, "asymmetry": 0.88, "isotope": "27Al", "quadrupole_coupling_size_MHz": 3.53, "highest_NQR_line_MHz": 0.951}, "Ge": {"Vzz_1e21_V_per_m2": -10.0, "asymmetry": 0.0, "isotope": "73Ge", "quadrupole_coupling_size_MHz": 47.5, "highest_NQR_line_MHz": 7.91}}}, "structure": {"cell": {"a": 6.996, "c": 4.164}, "sites": [["Y", "3f", 0.4027, 0, 0], ["Cu", "1a", 0, 0, 0], ["Al", "3g", 0.7698, 0, 0.5], ["Ge", "2d", "1/3", "2/3", 0.5]], "relaxed_in": "r²SCAN", "starting_structure": "a calculated one from the Alexandria database"}, "ground_state": {"method": "r²SCAN", "program": "dft", "energy_above_hull_meV_per_atom": 0, "magnetic_order": "none"}, "notes_on_the_results": {"notes": ["By Löwdin's projections, Cu's d orbitals hold 9.68 electrons, and dxy + dx²−y² − (dxz + dyz)/2 − dz² is +0.02, with z along the axis of Vzz. These counts move charge from anions to cations, so they compare only between sites with like neighbours, and to about 0.03 electron. A positive imbalance makes Vzz more positive, but uneven p orbitals, which aren't counted, often outweigh it.", "At Y, Al and Ge, a coarser mesh of k-points may change the gradient by up to a quarter, or by 0.04 × 10²¹ V/m² where it is small.", "Where the asymmetry is near 1, Vzz's sign and axis say little."]}, "run_times": {"this_property": ["r²SCAN single point with electric field gradients (9 atoms, 2,880 k-points): 17 s on 16 vCPUs (AMD EPYC).", "r²SCAN single point with electric field gradients (9 atoms, 1,215 k-points): 27 s on 4 vCPUs (AMD EPYC).", "r²SCAN single point (9 atoms, 588 k-points): 21 s on 4 vCPUs (AMD EPYC).", "Together these used 7.7 vCPU-minutes."]}}